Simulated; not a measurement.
{"formula": "ZrO2", "space_group": "P2_1/c", "property": "point defect", "of": {"defect": "Ce on Zr's site"}, "method": {"name": "DD-RSH-CAM supercell at one k-point, with the atoms relaxed from where r²SCAN left them after a search in PBEsol, and corrected for its size, with r²SCAN's changes of energy in a larger supercell of 144 atoms", "program": "VASP 6.6.1, with our DFT code for the band gap and the permittivities, and pydefect 0.10.1 for the correction", "known_error": "Levels of a 4f shell weren't checked against measurement, but in r²SCAN Eu's lay 1.1 and 2.9 eV nearer the valence band, in two crystals, than an empirical model of spectra puts them; those tests had no larger supercell and no relaxation in the hybrid. This method failed a later check on impurities of many sorts, though it would have passed without the cases in Ge. It missed 6 of 24 measured levels, and we allowed at most a fifth. With each missed one put at a band edge, it was off by 19% of the gap on average, and a guess of mid-gap by 28%. That leaves out 82 more, which it hadn't settled or hadn't been run for. Of the 17 in hosts other than Ge it missed 3, and was off by 14%, against that guess's 25%."}, "notes": ["Charges from +2 to −4 were calculated, in a supercell of 72 atoms whose images lie 9.6 Å apart. There, at one mean-value k-point, away from Γ, VASP relaxed 67 defect structures with PBEsol, and then, with r²SCAN, the best at each charge that the defect held. A relaxation stops, often at its first step in the second functional, once it is predicted to gain under 4 meV more in the first or 8 meV in the second, and that gain is counted. One that runs out of steps may have up to 50 meV left. The size correction (after Kumagai and Oba) uses a static permittivity of 17 to 23 by axis.", "An electron that might trap itself beside it wasn't sought.", "The remaining notes are on the crystal's structure and ground state.", "The gap in r²SCAN is typically 20 to 30% too narrow, by our tests."], "caution": "Some of these results are doubtful; see the notes after them.", "structure": {"cell": {"a": 5.154, "b": 5.225, "c": 5.332, "beta": 99.41}, "sites": [["Zr", "4e", 0.2239, 0.0422, 0.2903], ["O", "4e", 0.0503, 0.7427, 0.5222], ["O", "4e", 0.4313, 0.1674, 0.6551]], "relaxed_in": "r²SCAN", "starting_structure": "a measured one from the Crystallography Open Database"}, "values": {"stable_charges": null, "transition_levels": null}, "ground_state": {"method": "r²SCAN", "program": "our DFT code", "energy_above_hull_meV_per_atom": 0, "magnetic_order": "none"}, "notes_on_the_results": {"notes": ["VASP then relaxed the perfect cell and five of the defect's structures in DD-RSH-CAM, on the same lattice. The perfect cell's atoms moved by up to 0.05 Å, which gained 0.12 eV, and the defect's structures were given the same moves beforehand. The valence-band top is the perfect cell's highest level, moved by r²SCAN's step from its k-point to the true top. The gap of 6.27 eV is DD-RSH-CAM's by our DFT code on r²SCAN's structure, plus the 0.11 eV by which relaxing widened it at the cell's k-point. DD-RSH-CAM's share of exact exchange falls from 100% at short range to 21% at long range, which is the inverse of the crystal's electronic permittivity, and is half way between at 0.3 Å. Where a band edge is made of d levels whose shell isn't full, DD-RSH-CAM's gap can be far too wide: by 1 to 3 eV in the monoxides from MnO to NiO (Liu et al., 2020, J. Phys.: Condens. Matter 32, 015502). In our tests it is 0.7 eV too wide in TiO₂, whose shell is empty, and in LiCoO₂, whose cobalt has no moment, it is 6.5 eV where HSE06 gives 4.2.", "With r²SCAN, VASP also relaxed the states that are stable or nearly so in a larger supercell, of 144 atoms whose images lie 12.5 Å apart, and corrected them likewise. That changed their energies by +0.11 eV at +2, 0.00 eV at +1, −0.02 eV at 0 and −0.03 eV at −1. DD-RSH-CAM wasn't run in that cell, and its energies at those charges are given the same changes.", "Its levels in DD-RSH-CAM aren't settled, since not every run finished soundly.", "Counting from the valence-band top, the study from r²SCAN's energies, in HSE06's gap of 5.2 eV, has (+2/0) at 0.45 eV; (0/−1) at 3.77 eV. That puts (+2/0) 4.76 eV and (0/−1) 1.44 eV below HSE06's conduction-band bottom.", "These further numbers aren't settled. By DD-RSH-CAM's own states, at +2, +1, 0 and −1, the metastable (+1/0) lies 1.16 eV above the valence-band top, (+2/0) lies 1.20 eV above the valence-band top and (0/−1) lies 2.10 eV below the conduction-band bottom.", "The functionals r²SCAN and HSE06 agree that this defect can turn positive (a donor level) or negative (an acceptor level), and that it is stable at a charge of +2, 0 and −1. A level counts here however deep it is, and needn't dope the crystal. Further charges may be stable in each. The defect has no settled list of charges in DD-RSH-CAM. Of the levels that can be compared, (0/−1) differs most: r²SCAN and HSE06 put it 72% and 67% of the way up their gaps, and differ by 5% of the gap. Levels that aren't settled in DD-RSH-CAM are left out of this comparison, and the functionals may differ more on those. These results aren't independent: each hybrid starts from r²SCAN's structures and spins and tries no other charge, and r²SCAN takes HSE06's band edges.", "Across a series of dopants on Zr's site in this crystal, r²SCAN, HSE06 and DD-RSH-CAM mostly agree on the trend of the levels that all three give as values. Among 13 dopants, 30 pairs of those levels have the same charges and lie at least 5% of the gap apart in some functional, and all three put 29 of these pairs in the same order. That leaves out any level that one of them doesn't settle, on which they may agree less. On whether a dopant can turn positive, negative, both or neither anywhere in the gap, they agree for 10 of the 10 whose stable charges all three give."]}, "run_times": {"this_property": ["Our DFT code, r²SCAN DFPT permittivity and Born charges with their ground state (12 atoms, 72 k-points, further k-points of its own for the field's response): 9 s on 16 vCPUs (Intel Xeon).", "Our DFT code, RPA@r²SCAN dielectric matrix at one q-point with its ground state (12 atoms, 4 k-points, 1,272 empty bands, 150 eV screening cutoff): 15 s on 16 vCPUs (AMD EPYC).", "Our DFT code, DD-RSH-CAM single point (12 atoms, 40 k-points): 30 s on 16 vCPUs (Intel Xeon).", "Our DFT code, DD-RSH-CAM's screened stand-in single point with band energies (12 atoms, 40 k-points, bands at 5 k-points): 45 s on 16 vCPUs (AMD EPYC).", "Our DFT code, r²SCAN single point (12 atoms, 72 k-points): 8 s on 4 vCPUs (AMD EPYC).", "Our DFT code, HSE06 single point with band energies (12 atoms, 40 k-points, bands at 5 k-points): 29 s on 16 vCPUs (AMD EPYC).", "Our DFT code, r²SCAN single point with band energies (12 atoms, 126 k-points, bands at 4 k-points): 7 s on 4 vCPUs (AMD EPYC).", "Our DFT code, r²SCAN DFPT Γ-point phonons, permittivity and Born charges with their ground state (12 atoms, 72 k-points, further k-points of its own for the field's response): 28 s on 16 vCPUs (Intel Xeon).", "pydefect, finite-size charge corrections, 79 runs: 1 to 5 s each on 4 vCPUs (AMD EPYC), summing to 3.2 min.", "Its runs, timed or not, include those on the perfect crystal, and the semilocal search for the defect's structures."]}}